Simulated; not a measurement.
{"formula": "CaAuIn4", "space_group": "Cmcm", "property": "plasma frequency and Fermi velocity", "method": {"name": "r²SCAN", "program": "The DFT code and BoltzTraP2 26.3.1", "known_error": "In our tests on 28 metals, its plasma frequencies missed the measured ones by 13% in the median and were mostly too high, most of all in the magnets Fe and FeSn, at 1.7 and 2.6 times the measured."}, "notes": ["BoltzTraP2 interpolated the bands from 4209 irreducible k-points. The sums over the Fermi surface are at 300 K, without spin–orbit coupling. The plasma frequency is Drude's, unscreened. All electrons are taken to have one mean free path λ, which isn't calculated. Correlations that make electrons heavier are left out."], "structure": {"cell": {"a": 4.548, "b": 16.798, "c": 7.71}, "sites": [["Ca", "4c", 0, 0.3705, 0.25], ["Au", "4c", 0, 0.7269, 0.25], ["In", "4a", 0, 0, 0], ["In", "4c", 0, 0.5599, 0.25], ["In", "8f", 0, 0.1784, 0.0491]], "relaxed_in": "r²SCAN", "starting_structure": "a calculated one from the Alexandria database"}, "values": {"plasma_frequency_eV": 4.49, "rms_fermi_velocity_1e5_m_per_s": 8.38, "resistivity_times_mean_free_path_1e-16_ohm_m2": 22.4, "lowest_plasma_frequency_eV": 4.15, "highest_plasma_frequency_eV": 5.1, "resistivity_times_mean_free_path_along_best_axis_1e-16_ohm_m2": 18.7, "resistivity_times_mean_free_path_along_worst_axis_1e-16_ohm_m2": 25.5}, "ground_state": {"method": "r²SCAN", "program": "dft", "energy_above_hull_meV_per_atom": 20, "magnetic_order": "none"}, "notes_on_the_results": {"notes": ["The plasma frequency is 5.10 eV along a, 4.15 along b and 4.15 along c, with a root mean square of 4.49. On their own k-mesh, these sums have 0.27 states per eV and atom at the Fermi level.", "The resistivity times λ is 18.7 × 10⁻¹⁶ Ω m² along a, 24.5 along c and 25.5 along b, with a harmonic mean of 22.4.", "The remaining notes are on the crystal's structure and ground state.", "The crystal's relaxation began in space group P2_1/m with 12 atoms in the primitive cell, and ended within 0.03 Å of the higher symmetry of space group Cmcm."]}, "run_times": {"this_property": ["r²SCAN single point with band energies, 11 runs (12 atoms, 160 k-points): from 16 s (bands at 218 k-points) to 65 s (bands at 1,403 k-points) on 16 vCPUs, summing to 6.9 min.", "BoltzTraP2, band interpolation and Boltzmann transport, 4 runs (12 atoms, 7 bands): from 6 s (218 irreducible k-points) to 15 s (1,510 irreducible k-points) on 4 vCPUs (AMD EPYC), summing to 41 s.", "BoltzTraP2, band interpolation and Boltzmann transport (12 atoms, 7 bands, 4,209 irreducible k-points): 56 s on 32 vCPUs (AMD EPYC).", "Together these used 2.4 vCPU-hours."]}}